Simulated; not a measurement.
{"formula": "SrB2Cl8", "space_group": "C2/c", "property": "Bader charges", "method": {"name": "r²SCAN+rVV10, with Bader's analysis of the density", "program": "our DFT code", "known_error": "In our tests on over 100 crystals, our DFT code's and VASP's mean charges of an element differed by 0.01 e in the median, and by about 0.3 e at most, in perchlorates, where our DFT code's match a calculation with all the electrons."}, "notes": ["A Bader charge is not an oxidation state: in a salt it's usually smaller, and in an alloy it also counts how the atoms share the space.", "Our own script averages the atoms' charges, and gives any maximum of the density on a bond between two like atoms of a non-metal or metalloid to those atoms.", "The remaining notes are on the crystal's structure and ground state.", "The gap of a halide in r²SCAN+rVV10 is typically 25 to 35% too narrow, by our tests."], "values": {"mean_charges_e": {"Sr": 1.64, "B": 2.04, "Cl": -0.71}, "mean_basin_volumes_Å3": {"Sr": 18.5, "B": 2.5, "Cl": 30.6}}, "structure": {"cell": {"a": 15.571, "b": 8.928, "c": 9.802, "beta": 127.92}, "sites": [["Sr", "4e", 0, 0.0402, 0.25], ["B", "8f", 0.1031, 0.2621, 0.0643], ["Cl", "8f", 0.0455, 0.1918, 0.5762], ["Cl", "8f", 0.1109, 0.4417, -0.0077], ["Cl", "8f", 0.1505, 0.2677, 0.2923], ["Cl", "8f", 0.1857, 0.118, 0.0529]], "relaxed_in": "r²SCAN+rVV10", "starting_structure": "a calculated one from the Alexandria database"}, "ground_state": {"method": "r²SCAN+rVV10", "program": "our DFT code", "energy_above_hull_meV_per_atom": 37, "magnetic_order": "none"}, "run_times": {"this_property": ["Our DFT code, r²SCAN+rVV10 single point with Bader charges (22 atoms, 72 k-points): 20 s on 16 vCPUs (Intel Xeon)."]}}